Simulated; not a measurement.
{"formula": "Na3Ba3BiAs2", "space_group": "P-62m", "property": "band gap", "method": {"name": "HSE06, without phonons or spin–orbit coupling, but for the values that name the coupling", "program": "dft", "known_error": "In our tests on 56 compounds of Tl, Pb or Bi, HSE06 without spin–orbit coupling missed the measured gap by 0.5 eV on average, and was usually too wide."}, "notes": ["The change that spin–orbit coupling makes to the gap is from HSE06 made self-consistent with it.", "In our tests on 16 gaps under 4 eV, HSE06 with the coupling was 0.2 eV narrower than measured on average, and it can be 1 eV narrower in an ionic crystal."], "values": {"band_gap_eV": 1.32, "gap_type": "direct", "valence_top_at": "Γ", "conduction_bottom_at": "Γ", "least_direct_gap_eV": 1.32, "band_gap_with_spin_orbit_eV": 1.04, "least_direct_gap_with_spin_orbit_eV": 1.04}, "structure": {"cell": {"a": 8.213, "c": 4.883}, "sites": [["Na", "3f", 0.2512, 0, 0], ["Ba", "3g", 0.5682, 0, 0.5], ["Bi", "1b", 0, 0, 0.5], ["As", "2c", "1/3", "2/3", 0]], "relaxed_in": "r²SCAN+rVV10", "starting_structure": "a calculated one from the Open Quantum Materials Database"}, "ground_state": {"method": "r²SCAN+rVV10", "program": "dft", "energy_above_hull_meV_per_atom": 4, "band_gap_eV": 1.17, "band_gap_with_spin_orbit_eV": 0.94, "magnetic_order": "none"}, "run_times": {"this_property": ["HSE06 single point with band energies (9 atoms, 96 k-points, bands at 2 k-points): 40 s on 16 vCPUs (AMD EPYC).", "HSE06 single point (9 atoms, 16 k-points): 11 s on 16 vCPUs (AMD EPYC).", "HSE06+SOC single point (9 atoms, 16 k-points): 75 s on 16 vCPUs (Intel Xeon).", "Together these used 34 vCPU-minutes."]}}